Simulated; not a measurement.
{"formula": "Sr2Mo0.25Ru0.75O4", "space_group": "I4/mmm", "property": "random alloy", "of": {"alloy": "Sr2Mo1-xRuxO4", "x": 0.75}, "method": {"name": "r²SCAN+U (U = 2.7 eV on Mo) on a special quasirandom cell of 112 atoms, at 0 K and without the entropy of mixing", "program": "The DFT code, and icet 4.0 for the arrangement", "known_error": "We have no test on such alloys, and in our tests on eight alloys of two metals, the mixing energy missed the measured or fitted one by 17 meV per atom on average, and by 48 in Cu–Au."}, "notes": ["In our tests two codes' mixing energies differed by up to 1.3 meV per atom, which here would be 0.05 eV in the interaction parameter.", "r²SCAN+U can choose the wrong magnetic order for an end member, or give one to a crystal that really has none.", "Spin–orbit coupling is left out, though it is strong on Ru, and can change or remove the moments, and with them the order and any gap.", "The cell holds only 4 Mo atoms, so it is a rough stand-in for a random alloy.", "The distances are means over each shared site's 6 nearest atoms.", "The formation energy is relative to fcc Sr (ferromagnetic in r²SCAN, unlike the real metal; the moments lower that metal by about 8 meV per Sr atom), hcp Ru, Mo's fitted energy and O₂'s fitted energy."], "caution": "Some of these results are doubtful; see the notes after them.", "structure": {"cell": {"a": 3.894, "c": 12.764}, "sites": [["Sr", "4e", 0, 0, 0.353], [{"Mo": 0.25, "Ru": 0.75}, "2a", 0, 0, 0], ["O", "4c", 0, 0.5, 0], ["O", "4e", 0, 0, 0.1618]], "relaxed_in": "r²SCAN+U", "starting_structure": "one between the relaxed Sr2MoO4 and Sr2RuO4, both begun in the structure of Sr2MoO4, which is a calculated one from the Materials Project"}, "values": {"mixing_energy_meV_per_atom": -8.3, "interaction_parameter_eV_per_shared_site": -0.312, "formation_energy_eV_per_atom": -2.526, "net_spin_moment_μB_per_atom": 0.18, "mean_sizes_of_spin_moments_in_atomic_spheres_μB": {"Ru": 0.92, "Mo": 0.54, "O": 0.08}, "density_g_per_cm3": 5.82, "volume_Å3_per_atom": 13.83, "volume_above_vegards_law_percent": -0.3, "mean_nearest_neighbour_distances_Å": {"Mo–O": 1.97, "Ru–O": 2.0}}, "ground_state": {"method": "r²SCAN+U", "program": "dft", "energy_above_hull_meV_per_atom": 17}, "notes_on_the_results": {"notes": ["Those differ slightly, which adds to the error of any difference between the runs, and can by itself fail a check.", "One of its two starts of the spins gave no result, and may have been far lower, so its energies are only upper limits.", "By a learned potential, Sr2MoO4 would distort in this structure and gain 9 meV per atom. Its energy and volume leave that out, while the alloy's cell was free to distort, so the mixing energy may be too low, and the departure from Vegard's law may be the distortion's.", "By a learned potential, Sr2RuO4 would distort in this structure and gain 5 meV per atom. Its energy and volume leave that out, while the alloy's cell was free to distort, so the mixing energy may be too low, and the departure from Vegard's law may be the distortion's.", "Among measured and predicted phases the hull is of Sr2RuO4 (Cmce), Sr3MoO6 (P1) and Ru, and lies 25 meV per atom below the end members in this structure, from which the mixing energy is taken.", "The mixing energy takes the end members on the cell's own k-points, and would be −8.2 meV per atom with them on their usual meshes. In our tests on small cells of metals, the k-points left errors of up to 4 meV per atom in the mixing energy.", "The cell's spins were started in the ferromagnetic order that was found for Sr2RuO4, with its ions' orbitals filled as in the end members. Another cell, which was started in Sr2MoO4's order, gave no result. No other start was tried, so a lower state may exist, and a real alloy's spins may be disordered. The mixing energy is taken from each end member's own lowest state, which for Sr2MoO4 is antiferromagnetic.", "Of its spins, 2 of the 4 on Mo ended against the net moment, and 2 of the 4 on Mo had turned over.", "The cell comes out as a metal with its U, which suits insulators: a U favours moments, and an order of charges or orbitals that would open a gap can be missed.", "The structure is the supercell's average, in Sr2MoO4's symmetry, and the atoms lie up to 0.17 Å from its sites. A learned potential took the relaxation's first steps, and DFT finished it."]}, "run_times": {"this_property": ["r²SCAN+U single point, 19 runs: from 5 s (7 atoms, 100 k-points, spin-polarised) to 19 s (7 atoms, 972 k-points, spin-polarised) on 4 vCPUs, summing to 3.2 min.", "r²SCAN+U single point, 3 runs (14 atoms, spin-polarised): from 7 s (144 k-points, light settings) to 24 s (480 k-points) on 16 vCPUs (AMD EPYC), summing to 41 s.", "r²SCAN+U search for the lowest filling of the orbitals, 3 runs (spin-polarised, light settings): from 5 s (7 atoms, 32 k-points) to 53 s (7 atoms, 36 k-points) on 4 vCPUs (AMD EPYC), summing to 67 s.", "r²SCAN+U relaxation, 5 runs (spin-polarised): from 9 s (7 atoms, 400 k-points, 6 steps) to 57 s (14 atoms, 480 k-points, 10 steps) on 16 vCPUs (AMD EPYC), summing to 2.0 min.", "r²SCAN+U single point, 2 runs (14 atoms, spin-polarised, light settings): 9 s (30 k-points) and 24 s (144 k-points) on 4 vCPUs.", "r²SCAN+U single point (112 atoms, 75 k-points, spin-polarised): 2.2 h on 32 vCPUs (Intel Xeon).", "r²SCAN+U single point with band energies (14 atoms, 480 k-points, bands at 301 k-points, spin-polarised): 30 s on 16 vCPUs (AMD EPYC).", "The learned potential PET-MAD, first guess at the structure, which DFT may not use (14 atoms): 11 s on 4 vCPUs (Intel Xeon).", "r²SCAN single point, 2 runs (14 atoms): 15 s (144 k-points, light settings) and 18 s (60 k-points, spin-polarised) on 4 vCPUs (Intel Xeon).", "r²SCAN single point, 21 runs (spin-polarised): from 8 s (14 atoms, 144 k-points, light settings) to 3.2 min (56 atoms, 160 k-points) on 16 vCPUs, summing to 13 min.", "r²SCAN relaxation, 9 runs (spin-polarised): from 17 s (14 atoms, 225 k-points, 6 steps) to 2.3 min (56 atoms, 60 k-points, 5 steps) on 16 vCPUs, summing to 7.3 min.", "r²SCAN single point with band energies, 2 runs (7 atoms, 972 k-points, spin-polarised): 9 s (bands at 13 k-points) and 22 s (bands at 614 k-points) on 16 vCPUs.", "The learned potential PET-OMat, relaxations of the shaken end members, with the choice of their supercell (112 atoms): 4.8 min on 4 vCPUs (AMD EPYC).", "icet and the learned potential PET-OMat, search for a special quasirandom structure, and its relaxation to start DFT from (112 atoms): 1.7 min on 4 vCPUs (AMD EPYC).", "r²SCAN+U relaxation, unconverged (112 atoms, 48 k-points, spin-polarised, 6 steps): 38 min on 32 vCPUs (Intel Xeon).", "r²SCAN+U relaxation, 2 runs (112 atoms, spin-polarised): 23 min (48 k-points, 7 steps) and 30 min (75 k-points, 9 steps) on 32 vCPUs (Intel Xeon).", "r²SCAN+U single point (14 atoms, 600 k-points, spin-polarised): 91 s on 16 vCPUs (Intel Xeon).", "r²SCAN+U relaxation, with its SCF unconverged, 2 runs (112 atoms, 48 k-points, spin-polarised): 82 min to 3.9 h each on 32 vCPUs (Intel Xeon).", "r²SCAN+U relaxation, out of memory (112 atoms, 48 k-points, spin-polarised): 21 s on 32 vCPUs (Intel Xeon).", "Together these used 293 vCPU-hours.", "Its runs, timed or not, include those on its pure end members."]}}